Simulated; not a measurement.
{"formula": "Tl2HgGeTe4", "space_group": "I-42m", "property": "refractive index and optical absorption", "method": {"name": "r²SCAN+rVV10 by independent particles, moved to HSE06's gap, without excitons, local fields, phonons or spin–orbit coupling", "program": "dft", "known_error": "In our tests on 54 crystals with direct gaps over 1.2 eV, it missed the refractive index measured below the gap by 3% on average, while Abbe numbers were about a quarter too high, and absorption near the edge was often only half the measured."}, "notes": ["If p, d or f levels of Tl, Hg and Te form a band edge, spin–orbit coupling mixes them, which can brighten a weak or forbidden transition, though not one that parity forbids, and can shrink the spread between polarisations.", "Coordinates of k are in the reciprocal axes of the conventional cell.", "The remaining notes are on the crystal's structure and ground state.", "The ground state's two gaps alone don't show whether spin–orbit coupling has inverted the bands."], "caution": "Some of these results are doubtful; see the notes after them.", "values": {"refractive_index_at_long_wavelengths": 3.7, "electronic_permittivity": 13.7, "refractive_index_at_589_nm": 4.01, "refractive_index_at_589_nm_by_polarisation": {"across c": 3.71, "along c": 4.57}, "birefringence_at_long_wavelengths": 0.171, "birefringence_at_589_nm": 0.863, "abbe_number": null, "onset_of_direct_absorption_at_1_per_μm_eV": 0.88, "onset_above_band_gap_eV": 0.47, "onset_of_direct_absorption_at_10_per_μm_eV": 1.55, "direct_absorption_at_589_nm_per_μm": 20, "efficiency_of_an_ideal_solar_cell_0.5_μm_thick_by_direct_absorption_percent": 7.5}, "structure": {"cell": {"a": 8.421, "c": 7.121}, "sites": [["Tl", "4c", 0, 0.5, 0], ["Hg", "2a", 0, 0, 0], ["Ge", "2b", 0, 0, 0.5], ["Te", "8i", 0.1749, 0.1749, 0.2763]], "relaxed_in": "r²SCAN+rVV10", "starting_structure": "a measured one from the Crystallography Open Database"}, "ground_state": {"method": "r²SCAN+rVV10", "program": "dft", "energy_above_hull_meV_per_atom": 0, "magnetic_order": "none"}, "notes_on_the_results": {"notes": ["Every transition is moved up by 0.22 eV, which makes the least direct gap 0.69 eV, as in HSE06. The band gap in HSE06 is 0.41 eV, and without phonons nothing is absorbed between the two.", "The transition across r²SCAN+rVV10's least direct gap, at a point near k = (0, 0, 0.82), is forbidden or nearly so: its Kane energy 2|p|²/m is under 0.01 eV. The first transition at that point whose mean Kane energy is 1 eV or more lies 1.83 eV higher.", "Some polarisation reaches 1 per μm at 0.85 eV, and at 1.22 eV all of them do, a spread of 0.36 eV. By axis, it is first reached at 0.85 eV across c and 1.22 eV along c.", "Up to 8 eV, the mean ε₂, smoothed, has peaks of 15 at 2.6 eV and 19 at 4.0 eV.", "Light of 589 nm lies above the direct gap, so the index there is the real part of a complex one, which we haven't tested and which can change fast with the wavelength. The mean index doesn't rise from 656 nm to 486, where it is 4.26 and 4.16, so it has no Abbe number.", "Sunlight (AM1.5G) offers 66.9 mA/cm² above the band gap of 0.41 eV, of which a film 500 nm thick on a mirror, with no reflection at its front, absorbs 51.2 by direct transitions. With only the radiative loss of a perfect absorber with that gap, a film's efficiency would be 7.5%.", "Spin–orbit coupling, which is left out, narrows the least direct gap by 0.13 eV, and may move the onsets by as much. A solar cell's efficiency could be far from this one.", "Spin–orbit coupling may invert these bands, which would make this spectrum's edge false.", "The onsets share the error of HSE06's gap. In our tests on 27 semiconductors to which it gave under 1 eV, HSE06 missed the measured gap by 0.2 eV on average.", "The remaining notes are on the crystal's structure and ground state.", "In r²SCAN+rVV10, a gap as narrow as this crystal's is often half the real one, or less."]}, "run_times": {"this_property": ["HSE06 single point with band energies, 3 runs (8 atoms, 4×4×4 k-mesh): from 48 s (bands at 9 k-points) to 55 s (bands at 10 k-points) on 16 vCPUs (AMD EPYC), summing to 2.6 min.", "r²SCAN+rVV10 single point with independent-particle optics, 2 runs (8 atoms, 5×5×5 k-mesh): 31 s (1 k-point for the optics, 12 empty bands) and 3.1 min (45 empty bands) on 4 vCPUs (AMD EPYC).", "Together these used 56 vCPU-minutes."]}}